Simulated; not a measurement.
{"subject": "A step of wet etching: the Si–N bond of SiCl(OH)₂–NHSiH₃, attacked in water by H₃PO₄, with 3 further water molecules", "context": "The cluster is a free molecule that stands for one site of nitride with leftover Cl, with no lattice to hold it. The etchant is met in hot phosphoric acid. Clusters and etchants are crossed systematically, so this needn't be a workable etch, and one step's rate isn't a film's etch rate.", "cluster_smiles": "O[Si:1](O)(Cl)[NH:2][SiH3]", "etchant_smiles": "[OH:3]P(O)(O)=O", "numbered_atoms": "1 is the centre, 2 leaves it, and 3 or an atom like it attacks. Protons on N, O, S and halogens are free to move, so the names are of the starting forms.", "total_charge": 0, "method": {"search": "A learned potential (OrbMol-v2), with a correction for the solvent that we fitted to DFT, searched at random for the complexes, intermediates and saddles, with protons passing directly or by way of the other molecules. It kept only paths on which the named etchant breaks the named bond, though a water may bind the centre too, and which leave the cluster's other bonds whole. So an attack by another of the molecules, on another bond or on a capping group may be faster. Most of that search ran on a quicker network that we taught to copy the potential, which then refined the lowest. All structures are closed shells, so no path by way of radicals, or of the solid's own electrons and holes, was searched.", "structures_and_vibrations": "B3LYP-D4 in PySCF, in a C-PCM continuum of water with SMD's radii (but at least 2 Å for metals), then converged the lowest candidates, followed each saddle downhill to both its ends by relaxations in short steps, and gave the vibrations, by differences of its forces. Its basis is def2-SVP on H to F, and def2-TZVP on heavier atoms without the main groups' f functions, with diffuse functions on N, chalcogens and halogens. Every structure, vibration and energy here is from DFT or beyond. ", "energies": "Final energies are single points by PySCF, in the def2-TZVPD basis with density fitting, in SMD's continuum of water at 25 °C, with SMD18's radii for Br and I and at least 2 Å for each metal. Elements past Kr have def2's scalar-relativistic core potentials, and there is no other relativity, no spin–orbit coupling and no counterpoise correction. The second continuum is C-PCM, with 1.2 times the van der Waals radii (1.32 Å for H, and at least 2.4 Å for metals) and no surface tensions. The values in a vacuum are on the same structures. There most ions with two or more negative charges don't bind their last electrons, which only the basis holds in. CCSD(T) is a composite estimate of its basis limit in a vacuum, with ωB97M-V's solvation energy added: Hartree–Fock in quadruple zeta, MP2's correlation extrapolated from triple and quadruple zeta (both by PySCF), and Psi4's DLPNO-CCSD(T) less its local MP2 in triple zeta, with its normal cut-offs, but for a tight one on pairs and looser ones on triples. The bases are jun-cc-pV(n+d)Z for H, B to F and Al to Cl, cc-pwCVnZ for the d block, and aug-cc-pwCVnZ less its highest diffuse shell for the heavier p block, with core potentials from Cu on. The d block's outer cores and the heavier p block's d shells are correlated, and other cores are frozen. On 14 small reactions of ours, the local approximation was 0.014 eV (0.6% of their mean size) from canonical CCSD(T) on average, and at most 0.04 eV (3%), and bound every complex a little too weakly.", "charges_and_bond_orders": "Charges, Wiberg's bond orders (both in intrinsic atomic orbitals) and frontier levels are ωB97M-V's in SMD. Atoms are numbered by their lines in that point's own structure, and angles are in degrees.", "free_energies": "A free energy adds to each method's energy the zero-point and thermal terms of a rigid rotor and harmonic oscillator, with Grimme's free-rotor entropy for soft modes, at 1 mol/L. Each state is the lowest arrangement that was found for it, with no symmetry number or entropy of conformers, so values are for one bond. Changes of conformer and of hydrogen bonds, the moves of protons away from an intermediate's centre or within the reactants' and products' complexes, and a metal's uptake of water are all taken to be fast.", "barriers_and_rates": "The barrier is the largest rise in free energy along the path, from the separate reactants, their complex, or any intermediate that is reached before that rise's top. B3LYP-D4, with estimated thermal terms, judges which minima off the path are so reached. But where such a minimum seemed deep enough to raise the barrier, and its way in lay within about 30 kJ/mol of that top, ωB97M-V at 25 °C settles it for all methods. Every method's barrier is along the path that is lowest by ωB97M-V, which needn't be its own lowest. Rates are Eyring's, with no tunnelling or recrossing. The continuum is that of pure water at 25 °C at every temperature, which is a rough stand-in for a hot or concentrated bath, and its own entropy is counted in the energy. Bringing molecules together costs a gas's entropy here, so a barrier from the separate reactants probably grows too fast with temperature, by roughly 15 kJ/mol in 100 K, and these rates give no reliable activation energy."}, "known_errors": "These calculations missed their check against measurements, in every method. On 31 measured rates of molecules in water, ωB97M-V's barriers are 13 kJ/mol (17%) off on average, which is over a hundredfold in rate. It orders 49 of 53 clearly different pairs of molecules' rates rightly, but its differences are about as far off as the measured ones are large. Against 19 etch rates of Si, Ge and their compounds, each taken as one site's barrier, it's 27 kJ/mol (30%) off, and orders only 16 of 21 clear pairs rightly, so it doesn't predict selectivities. Its 22 activation energies are 30 kJ/mol (51%) too low on average. No molecule tested an oxidation, fluoride's attack on Si, or any bond of Si or Ge but Si–O, and nothing tested HfO₂, ZrO₂, a low-k film or any III–V compound but AlN. For Si–N bonds, ωB97M-V's barriers are 38 kJ/mol (40%) too low on average against six etch rates of silicon nitride, and they wrongly make it faster than silica in dilute HF. In our own tests, three new searches in place of the one, with an earlier and less thorough way of following them up, moved 102 barriers by 4 kJ/mol (6%) on average, 13 of them by over 10, and by at most 26. Converging and vibrating the structures again in a triple-zeta basis on every atom moved 21 smaller cases' barriers by 1.2 kJ/mol (1.4%) on average, and by at most 4. The forces leave out the grid's response. Adding it, on a finer grid, moved 34 structures' free energies by 0.3 kJ/mol on average (0.4% of a typical barrier), and by at most 3.", "separate_reactants": {"about": "The zero of every level is the cluster alone at 1 mol/L, and the etchant together with its waters at 1 mol/L, each in the continuum.", "cluster": {"centre": "Si2", "centre's_charge": 1.75, "centre's_neighbours": [{"atoms": "Si2–N5", "group": "NH(Si), which leaves", "length_ang": 1.688, "bond_order": 0.81, "charge": -1.21, "hydrogen_bonds_accepted": 0}, {"atoms": "Si2–O1", "group": "OH", "length_ang": 1.632, "bond_order": 0.75, "charge": -0.9, "hydrogen_bonds_accepted": 0, "angle_from_the_leaving_atom": 106}, {"atoms": "Si2–O3", "group": "OH", "length_ang": 1.631, "bond_order": 0.77, "charge": -0.9, "hydrogen_bonds_accepted": 0, "angle_from_the_leaving_atom": 108}, {"atoms": "Si2–Cl4", "group": "Cl", "length_ang": 2.092, "bond_order": 0.81, "charge": -0.4, "hydrogen_bonds_accepted": 0, "angle_from_the_leaving_atom": 114}], "highest_filled_eV": -10.104, "lowest_empty_eV": 0.615}, "etchant_with_its_waters": {"molecules": "H₃PO₄ + 3 H₂O", "highest_filled_eV": -11.023, "imaginary_modes_counted_as_real_per_cm": ["14i"]}}, "mechanism": "associative: the centre takes a new group, and the bond breaks afterwards", "lowest_path_found": [{"point": "the reactants' complex", "molecules": "Si₂H₆NO₂Cl + H₃PO₄ + 3 H₂O", "free_energy_at_25_C_kJ_per_mol": {"ωB97M-V": 19.5, "PBE0-D3(BJ)": 11.9, "r²SCAN-D4": 10.5, "LC-ωPBE-D3(BJ)": 18.8, "ωB97M-V in C-PCM": 14.4}, "energy_without_thermal_terms_by_ωB97M-V_kJ_per_mol": -47.7, "centre": "Si2", "centre's_charge": 1.72, "centre's_neighbours": [{"atoms": "Si2–N5", "group": "NH(Si), which leaves", "length_ang": 1.695, "bond_order": 0.81, "charge": -1.2, "hydrogen_bonds_accepted": 0}, {"atoms": "Si2–O1", "group": "OH", "length_ang": 1.631, "bond_order": 0.76, "charge": -0.9, "hydrogen_bonds_accepted": 1, "angle_from_the_leaving_atom": 107}, {"atoms": "Si2–O3", "group": "OH", "length_ang": 1.632, "bond_order": 0.76, "charge": -0.91, "hydrogen_bonds_accepted": 1, "angle_from_the_leaving_atom": 112}, {"atoms": "Si2–Cl4", "group": "Cl", "length_ang": 2.088, "bond_order": 0.82, "charge": -0.39, "hydrogen_bonds_accepted": 0, "angle_from_the_leaving_atom": 113}]}, {"point": "saddle 1", "what": "Between the two ends of its descents, Si2–O7 forms.", "unstable_mode_per_cm": "128i", "that_mode_mostly_changes": ["Si2–O7"], "free_energy_at_25_C_kJ_per_mol": {"ωB97M-V": 38.6, "PBE0-D3(BJ)": 40.8, "r²SCAN-D4": 38.5, "LC-ωPBE-D3(BJ)": 41.5, "ωB97M-V in C-PCM": 35.1}, "energy_without_thermal_terms_by_ωB97M-V_kJ_per_mol": -35.2, "centre": "Si2", "centre's_charge": 1.71, "centre's_neighbours": [{"atoms": "Si2–N5", "group": "NH(Si), which leaves", "length_ang": 1.701, "bond_order": 0.81, "charge": -1.19, "hydrogen_bonds_accepted": 0}, {"atoms": "Si2–O1", "group": "OH", "length_ang": 1.63, "bond_order": 0.78, "charge": -0.92, "hydrogen_bonds_accepted": 0, "angle_from_the_leaving_atom": 121}, {"atoms": "Si2–O3", "group": "OH", "length_ang": 1.675, "bond_order": 0.67, "charge": -0.86, "hydrogen_bonds_accepted": 2, "angle_from_the_leaving_atom": 118}, {"atoms": "Si2–Cl4", "group": "Cl", "length_ang": 2.155, "bond_order": 0.73, "charge": -0.45, "hydrogen_bonds_accepted": 0, "angle_from_the_leaving_atom": 100}, {"atoms": "Si2–O7", "group": "O(P)", "length_ang": 2.347, "bond_order": 0.17, "charge": -1.0, "hydrogen_bonds_accepted": 0, "angle_from_the_leaving_atom": 79}]}, {"point": "intermediate 1", "what": "an adduct", "molecules": "Si₂H₈PNO₆Cl⁻ + H₃O⁺ + 2 H₂O", "free_energy_at_25_C_kJ_per_mol": {"ωB97M-V": 15.6, "PBE0-D3(BJ)": 11.2, "r²SCAN-D4": 8.7, "LC-ωPBE-D3(BJ)": 15.4, "ωB97M-V in C-PCM": 12.7}, "energy_without_thermal_terms_by_ωB97M-V_kJ_per_mol": -58.7, "centre": "Si2", "centre's_charge": 1.76, "centre's_neighbours": [{"atoms": "Si2–N5", "group": "NH(Si), which leaves", "length_ang": 1.704, "bond_order": 0.81, "charge": -1.19, "hydrogen_bonds_accepted": 0}, {"atoms": "Si2–O1", "group": "OH", "length_ang": 1.665, "bond_order": 0.7, "charge": -0.86, "hydrogen_bonds_accepted": 1, "angle_from_the_leaving_atom": 122}, {"atoms": "Si2–O3", "group": "OH", "length_ang": 1.676, "bond_order": 0.68, "charge": -0.86, "hydrogen_bonds_accepted": 2, "angle_from_the_leaving_atom": 122}, {"atoms": "Si2–Cl4", "group": "Cl", "length_ang": 2.513, "bond_order": 0.41, "charge": -0.66, "hydrogen_bonds_accepted": 0, "angle_from_the_leaving_atom": 88}, {"atoms": "Si2–O7", "group": "O(P)", "length_ang": 1.746, "bond_order": 0.52, "charge": -0.97, "hydrogen_bonds_accepted": 0, "angle_from_the_leaving_atom": 94}]}, {"point": "saddle 2", "what": "Between the two ends of its descents, H27 moves from O13 to N5 and H28 moves from O14 to O13.", "unstable_mode_per_cm": "789i", "that_mode_mostly_changes": ["N5–H27", "O13–H27"], "free_energy_at_25_C_kJ_per_mol": {"ωB97M-V": 27.3, "PBE0-D3(BJ)": 16.2, "r²SCAN-D4": 13.9, "LC-ωPBE-D3(BJ)": 21.7, "ωB97M-V in C-PCM": 21.6}, "energy_without_thermal_terms_by_ωB97M-V_kJ_per_mol": -43.6, "centre": "Si2", "centre's_charge": 1.76, "centre's_neighbours": [{"atoms": "Si2–N5", "group": "NH(Si), which leaves", "length_ang": 1.776, "bond_order": 0.66, "charge": -1.08, "hydrogen_bonds_accepted": 1}, {"atoms": "Si2–O1", "group": "OH", "length_ang": 1.661, "bond_order": 0.72, "charge": -0.86, "hydrogen_bonds_accepted": 1, "angle_from_the_leaving_atom": 119}, {"atoms": "Si2–O3", "group": "OH", "length_ang": 1.657, "bond_order": 0.73, "charge": -0.86, "hydrogen_bonds_accepted": 1, "angle_from_the_leaving_atom": 120}, {"atoms": "Si2–Cl4", "group": "Cl", "length_ang": 2.413, "bond_order": 0.48, "charge": -0.61, "hydrogen_bonds_accepted": 0, "angle_from_the_leaving_atom": 88}, {"atoms": "Si2–O11", "group": "O(P)", "length_ang": 1.739, "bond_order": 0.52, "charge": -0.98, "hydrogen_bonds_accepted": 0, "angle_from_the_leaving_atom": 90}], "other_changing_bonds": [{"atoms": "N5–H27", "length_ang": 1.36, "bond_order": 0.36}, {"atoms": "O13–H27", "length_ang": 1.17, "bond_order": 0.47}, {"atoms": "O13–H28", "length_ang": 1.032, "bond_order": 0.64}, {"atoms": "O14–H28", "length_ang": 1.527, "bond_order": 0.19}]}, {"point": "intermediate 2", "what": "an adduct", "molecules": "Si₂H₉PNO₆Cl + 3 H₂O", "free_energy_at_25_C_kJ_per_mol": {"ωB97M-V": 2.9, "PBE0-D3(BJ)": 3.0, "r²SCAN-D4": -0.1, "LC-ωPBE-D3(BJ)": 2.0, "ωB97M-V in C-PCM": 4.5}, "energy_without_thermal_terms_by_ωB97M-V_kJ_per_mol": -79.3, "centre": "Si2", "centre's_charge": 1.75, "centre's_neighbours": [{"atoms": "Si2–N5", "group": "NH₂(Si), which leaves", "length_ang": 1.959, "bond_order": 0.43, "charge": -0.93, "hydrogen_bonds_accepted": 0}, {"atoms": "Si2–O1", "group": "OH", "length_ang": 1.65, "bond_order": 0.75, "charge": -0.9, "hydrogen_bonds_accepted": 0, "angle_from_the_leaving_atom": 87}, {"atoms": "Si2–O3", "group": "OH", "length_ang": 1.647, "bond_order": 0.74, "charge": -0.89, "hydrogen_bonds_accepted": 1, "angle_from_the_leaving_atom": 89}, {"atoms": "Si2–Cl4", "group": "Cl", "length_ang": 2.29, "bond_order": 0.6, "charge": -0.54, "hydrogen_bonds_accepted": 0, "angle_from_the_leaving_atom": 177}, {"atoms": "Si2–O7", "group": "O(P)", "length_ang": 1.672, "bond_order": 0.62, "charge": -0.98, "hydrogen_bonds_accepted": 0, "angle_from_the_leaving_atom": 89}]}, {"point": "saddle 3", "what": "Between the two ends of its descents, Si2–N5 breaks.", "unstable_mode_per_cm": "84i", "that_mode_mostly_changes": ["Si2–N5"], "free_energy_at_25_C_kJ_per_mol": {"ωB97M-V": 21.1, "PBE0-D3(BJ)": 23.1, "r²SCAN-D4": 16.8, "LC-ωPBE-D3(BJ)": 24.6, "ωB97M-V in C-PCM": 23.9}, "energy_without_thermal_terms_by_ωB97M-V_kJ_per_mol": -49.5, "centre": "Si2", "centre's_charge": 1.77, "centre's_neighbours": [{"atoms": "Si2–N5", "group": "NH₂(Si), which leaves", "length_ang": 2.738, "bond_order": 0.11, "charge": -1.0, "hydrogen_bonds_accepted": 0}, {"atoms": "Si2–O1", "group": "OH", "length_ang": 1.625, "bond_order": 0.78, "charge": -0.89, "hydrogen_bonds_accepted": 0, "angle_from_the_leaving_atom": 76}, {"atoms": "Si2–O3", "group": "OH", "length_ang": 1.624, "bond_order": 0.77, "charge": -0.89, "hydrogen_bonds_accepted": 1, "angle_from_the_leaving_atom": 77}, {"atoms": "Si2–Cl4", "group": "Cl", "length_ang": 2.112, "bond_order": 0.8, "charge": -0.41, "hydrogen_bonds_accepted": 0, "angle_from_the_leaving_atom": 179}, {"atoms": "Si2–O7", "group": "O(P)", "length_ang": 1.638, "bond_order": 0.67, "charge": -0.97, "hydrogen_bonds_accepted": 0, "angle_from_the_leaving_atom": 78}]}, {"point": "the products' complex", "molecules": "SiH₃PO₆Cl⁻ + SiH₆N⁺ + 3 H₂O", "free_energy_at_25_C_kJ_per_mol": {"ωB97M-V": -28.6, "PBE0-D3(BJ)": -36.7, "r²SCAN-D4": -38.4, "LC-ωPBE-D3(BJ)": -32.2, "ωB97M-V in C-PCM": -29.9}, "energy_without_thermal_terms_by_ωB97M-V_kJ_per_mol": -102.2, "centre": "Si2", "centre's_charge": 1.78, "centre's_neighbours": [{"atoms": "Si2–N5", "group": "NH₃(Si), which leaves", "length_ang": 4.85, "bond_order": 0, "charge": -0.8, "hydrogen_bonds_accepted": 0}, {"atoms": "Si2–O1", "group": "OH", "length_ang": 1.613, "bond_order": 0.8, "charge": -0.93, "hydrogen_bonds_accepted": 0}, {"atoms": "Si2–O3", "group": "OH", "length_ang": 1.612, "bond_order": 0.81, "charge": -0.94, "hydrogen_bonds_accepted": 0}, {"atoms": "Si2–Cl4", "group": "Cl", "length_ang": 2.07, "bond_order": 0.84, "charge": -0.38, "hydrogen_bonds_accepted": 0}, {"atoms": "Si2–O7", "group": "O(P)", "length_ang": 1.642, "bond_order": 0.68, "charge": -0.98, "hydrogen_bonds_accepted": 0}]}], "barrier": {"at_25_C_kJ_per_mol": {"ωB97M-V": 38.6, "PBE0-D3(BJ)": 40.8, "r²SCAN-D4": 38.5, "LC-ωPBE-D3(BJ)": 41.5, "ωB97M-V in C-PCM": 35.1}, "range_over_the_methods_kJ_per_mol": 6.4, "that_range_as_percent_of_ωB97M-V's_barrier": 17, "by_ωB97M-V_it_runs": "from the separate reactants to saddle 1", "its_parts_by_ωB97M-V_kJ_per_mol": {"energy_in_a_vacuum": -127.1, "the_continuum": 91.9, "zero_point_energy": 11.7, "thermal_enthalpy": -4.4, "minus_T_times_entropy": 66.5}, "the_same_rise_by_the_structures'_B3LYP-D4_kJ_per_mol": 47.3}, "rates": [{"celsius": 25, "barrier_by_ωB97M-V_kJ_per_mol": 38.6, "log10_of_the_rate_per_second_with_1_mol_per_L_of_etchant": {"ωB97M-V": 6.0, "PBE0-D3(BJ)": 5.6, "r²SCAN-D4": 6.1, "LC-ωPBE-D3(BJ)": 5.5, "ωB97M-V in C-PCM": 6.6}, "log10_of_the_dilute_rate_constant_from_the_separate_reactants_by_ωB97M-V_L_per_mol_s": 6.0}, {"celsius": 80, "barrier_by_ωB97M-V_kJ_per_mol": 50.8, "log10_of_the_rate_per_second_with_1_mol_per_L_of_etchant": {"ωB97M-V": 5.4, "PBE0-D3(BJ)": 5.0, "r²SCAN-D4": 5.4, "LC-ωPBE-D3(BJ)": 4.9, "ωB97M-V in C-PCM": 5.9}}, {"celsius": 160, "barrier_by_ωB97M-V_kJ_per_mol": 68.4, "log10_of_the_rate_per_second_with_1_mol_per_L_of_etchant": {"ωB97M-V": 4.7, "PBE0-D3(BJ)": 4.4, "r²SCAN-D4": 4.7, "LC-ωPBE-D3(BJ)": 4.4, "ωB97M-V in C-PCM": 5.1}}], "net_reaction": {"about": "That bond's reaction with the neutral reagent, between separate molecules in the continuum with no explicit water, each at 1 mol/L but for water, which is pure. Against eight measured equilibria, ωB97M-V's net reactions are 28 kJ/mol (109%) too favourable for the four in which HF replaces a borate's OH, and 6 (47%) off on average for the rest.", "smiles": "O=P(O)(O)O + O[Si](O)(Cl)N[SiH3] >> N[SiH3] + O=P(O)(O)O[Si](O)(O)Cl", "free_energy_at_25_C_kJ_per_mol": {"ωB97M-V": -20.3, "PBE0-D3(BJ)": -18.3, "r²SCAN-D4": -22.3, "LC-ωPBE-D3(BJ)": -19.4, "CCSD(T)": -20.9, "ωB97M-V in C-PCM": -22.8}, "energy_without_thermal_terms_by_ωB97M-V_kJ_per_mol": -23.3}, "other_saddles_or_held_points": {"about": "These are the structures' own B3LYP-D4 energies, with no thermal terms, above the reactants' complex. None is on the paths above.", "list": [{"between": ["the reactants' complex", "an adduct"], "is_a_saddle": true, "energy_kJ_per_mol": 36.6, "changing_bonds_ang": ["Si–O 2.23"]}, {"between": ["intermediate 2", "an adduct"], "is_a_saddle": true, "energy_kJ_per_mol": 37.6, "changing_bonds_ang": ["O–H 1.16", "O–H 1.27"]}, {"between": ["the reactants' complex", "intermediate 2"], "is_a_saddle": true, "energy_kJ_per_mol": 39.8, "changing_bonds_ang": ["Si–O 2.37"]}]}, "starts_in_the_search": 9910, "series": ["Si(OH)₂R–NHSiH₃, in which what changes is the group R on the centre", "SiCl(OH)₂–NHSiH₃ with each etchant"], "structures_ang": {"the separate cluster": ["O 1.765 0.213 0.268", "Si 0.550 0.442 -0.798", "O 0.817 -0.125 -2.304", "Cl 0.283 2.509 -0.977", "N -0.790 -0.360 -0.156", "Si -1.158 -0.735 1.505", "H 2.536 0.800 0.277", "H 1.335 0.393 -2.939", "H -1.511 -0.622 -0.831", "H -2.620 -0.955 1.602", "H -0.752 0.394 2.377", "H -0.455 -1.956 1.975"], "the reactants' complex": ["O 1.015 -0.802 1.337", "Si 1.642 -0.891 -0.167", "O 0.527 -1.041 -1.349", "Cl 2.708 -2.683 -0.284", "N 2.617 0.477 -0.394", "Si 2.930 1.441 -1.808", "O -0.974 1.089 -1.542", "P -1.945 1.430 -0.468", "O -2.427 0.195 0.367", "O -3.205 2.107 -1.150", "O -1.470 2.476 0.585", "O 0.262 1.658 2.268", "O -0.746 -2.645 2.029", "O -1.854 -2.195 -0.479", "H 0.390 -1.523 1.649", "H -0.045 -0.228 -1.493", "H 3.120 0.778 0.445", "H 2.326 0.758 -2.974", "H 4.392 1.592 -2.015", "H 2.346 2.800 -1.680", "H -0.364 -3.529 2.146", "H -2.272 -0.728 -0.025", "H -3.909 2.400 -0.544", "H -0.124 1.553 3.151", "H 0.541 0.750 1.990", "H -0.777 2.145 1.277", "H -1.245 -2.687 1.183", "H -1.020 -2.026 -0.972", "H -2.445 -2.672 -1.081"], "saddle 1": ["O -1.223 0.811 1.843", "Si -1.719 -0.354 0.817", "O -0.992 -1.840 1.075", "Cl -3.626 -0.794 1.718", "N -2.210 0.023 -0.768", "Si -1.357 0.604 -2.167", "O 0.355 0.049 -0.205", "P 1.639 -0.709 -0.116", "O 1.692 -1.509 1.254", "O 1.847 -1.730 -1.287", "O 2.934 0.136 -0.171", "O 2.936 2.207 1.281", "O 0.315 2.907 0.944", "O -0.250 -3.279 -1.297", "H -0.618 1.511 1.499", "H -1.480 -2.452 1.649", "H -3.221 -0.024 -0.901", "H -0.637 1.883 -1.956", "H -0.454 -0.380 -2.804", "H -2.444 0.883 -3.149", "H 0.011 3.755 1.305", "H 0.778 -1.812 1.483", "H 1.060 -2.366 -1.389", "H 2.000 2.527 1.228", "H 2.956 0.975 0.444", "H 3.083 1.987 2.214", "H 0.162 2.971 -0.014", "H -0.679 -2.899 -0.501", "H -0.857 -3.083 -2.028"], "intermediate 1": ["O -0.907 0.585 1.910", "Si -1.227 -0.360 0.576", "O -0.941 -2.001 0.762", "Cl -3.453 -0.815 1.650", "N -2.060 0.252 -0.778", "Si -1.368 0.904 -2.230", "O 0.347 -0.072 -0.123", "P 1.736 -0.752 -0.162", "O 1.771 -1.781 1.044", "O 1.846 -1.558 -1.499", "O 2.883 0.191 -0.060", "O 2.794 2.377 1.184", "O 0.408 2.916 1.590", "O -0.186 -3.173 -1.713", "H -1.646 0.646 2.535", "H -1.635 -2.479 1.243", "H -3.076 0.263 -0.719", "H -0.508 2.088 -1.979", "H -0.566 -0.090 -2.984", "H -2.510 1.327 -3.081", "H 0.024 3.345 0.808", "H 0.890 -2.206 1.180", "H 1.076 -2.206 -1.665", "H 1.763 2.612 1.361", "H 2.840 1.464 0.690", "H 3.235 2.274 2.046", "H -0.099 2.069 1.708", "H -0.631 -2.917 -0.877", "H -0.798 -2.906 -2.418"], "saddle 2": ["O 1.251 -0.659 -1.474", "Si 0.112 0.524 -1.226", "O 0.525 2.128 -1.276", "Cl -0.202 0.596 -3.617", "N -1.590 0.045 -1.071", "Si -2.560 0.717 0.278", "O 1.845 1.262 2.311", "P 1.268 -0.016 1.616", "O 0.641 -0.903 2.629", "O 2.481 -0.711 0.864", "O 0.293 0.447 0.502", "O 2.262 3.159 0.610", "O -1.594 -2.459 -0.707", "O -0.861 -2.944 1.694", "H 1.476 -0.867 -2.393", "H 0.527 2.529 -2.158", "H -2.089 0.141 -1.960", "H -3.963 0.687 -0.193", "H -2.406 -0.146 1.464", "H -2.158 2.107 0.576", "H 2.075 2.026 1.669", "H -0.294 -2.211 2.054", "H 2.270 -0.868 -0.095", "H 1.673 2.867 -0.127", "H 3.158 3.154 0.238", "H -0.983 -2.888 -1.331", "H -1.573 -1.303 -0.891", "H -1.260 -2.670 0.246", "H -0.323 -3.747 1.767"], "intermediate 2": ["O 2.200 0.476 2.048", "Si 0.958 0.089 1.034", "O -0.596 0.605 1.208", "Cl 0.589 -1.858 2.182", "N 1.355 1.764 0.098", "Si 2.876 1.838 -0.893", "O 1.334 -0.742 -0.367", "P 0.762 -1.472 -1.640", "O 0.016 -0.368 -2.481", "O 1.849 -2.094 -2.420", "O -0.291 -2.519 -1.157", "O -2.578 -0.960 2.239", "O -2.614 -1.729 -0.440", "O -1.923 0.871 -1.211", "H 2.380 -0.176 2.742", "H -1.248 0.021 1.669", "H 1.357 2.513 0.802", "H 3.895 0.990 -0.253", "H 2.524 1.364 -2.243", "H 3.300 3.253 -0.919", "H -1.551 1.005 -0.309", "H -0.738 0.134 -2.035", "H -1.214 -2.191 -0.831", "H 0.558 1.990 -0.511", "H -2.649 -1.561 0.529", "H -2.295 -1.604 2.908", "H -3.372 -0.537 2.601", "H -2.241 1.734 -1.518", "H -2.641 -0.832 -0.832"], "saddle 3": ["O 2.219 0.316 1.858", "Si 0.920 -0.366 1.159", "O -0.510 0.386 1.326", "Cl 0.675 -2.176 2.219", "N 1.266 1.973 -0.221", "Si 2.899 2.181 -0.784", "O 1.238 -0.894 -0.359", "P 0.685 -1.499 -1.713", "O -0.016 -0.311 -2.463", "O 1.776 -2.078 -2.517", "O -0.395 -2.558 -1.320", "O -2.564 -1.028 2.292", "O -2.643 -1.746 -0.429", "O -1.887 0.866 -1.051", "H 2.671 -0.190 2.551", "H -1.249 -0.117 1.767", "H 0.937 2.684 0.435", "H 3.734 2.589 0.369", "H 3.391 0.902 -1.346", "H 3.038 3.217 -1.846", "H -1.458 0.941 -0.170", "H -0.754 0.175 -1.971", "H -1.295 -2.232 -0.928", "H 0.559 1.867 -0.949", "H -2.644 -1.645 0.549", "H -2.395 -1.663 3.008", "H -3.345 -0.525 2.573", "H -2.208 1.750 -1.287", "H -2.647 -0.821 -0.754"], "the products' complex": ["O -0.162 0.355 -2.605", "Si 1.066 -0.655 -2.333", "O 2.445 0.134 -2.060", "Cl 1.372 -1.849 -3.996", "N -1.424 1.320 1.331", "Si -0.722 2.567 0.200", "O 0.723 -1.701 -1.115", "P 0.129 -1.852 0.361", "O 1.124 -1.331 1.353", "O -1.261 -1.278 0.388", "O 0.086 -3.438 0.553", "O -2.544 -0.482 -1.848", "O 3.006 0.447 0.500", "O 0.523 0.593 3.197", "H -1.100 0.050 -2.419", "H 0.752 -0.171 2.612", "H -2.367 1.557 1.666", "H -1.621 2.635 -0.964", "H 0.627 2.079 -0.126", "H -0.696 3.828 0.966", "H 2.701 0.310 -1.102", "H 2.347 -0.185 0.885", "H -2.895 -1.226 -2.359", "H -1.472 0.359 0.900", "H -2.184 -0.877 -1.014", "H -0.809 1.178 2.174", "H 2.719 1.322 0.804", "H 0.228 0.199 4.031", "H -0.592 -3.888 0.021"]}, "run_times": ["search by a learned potential (OrbMol-v2) plus a model of solvation (29 atoms): 1,036 s on 32 vCPUs (AMD EPYC).", "convergence of saddles, with the descents to their ends, by B3LYP-D4 in C-PCM water, in PySCF, 6 runs (29 atoms): 633 to 1,009 s each on 16 vCPUs (AMD EPYC).", "relaxation of the lowest candidates by B3LYP-D4 in C-PCM water, in PySCF, 6 runs (29 atoms): 75 to 730 s each on 16 vCPUs (AMD EPYC).", "vibrations by B3LYP-D4 in C-PCM water, in PySCF, 7 runs (29 atoms): 777 to 975 s each on 32 vCPUs (AMD EPYC, Intel Xeon).", "def2-TZVPD single points in PySCF, in four functionals in SMD water, and in ωB97M-V also in C-PCM and a vacuum, 11 runs (29 atoms): 635 to 997 s each on 8 vCPUs (AMD EPYC, Intel Xeon).", "search by a learned potential (OrbMol-v2) plus a model of solvation, 4 runs (12 to 17 atoms): 91 to 428 s each on 16 vCPUs (AMD EPYC, Intel Xeon).", "relaxation of the lowest candidates by B3LYP-D4 in C-PCM water, in PySCF, 5 runs (7 to 17 atoms): 19 to 276 s each on 4 vCPUs (AMD EPYC, Intel Xeon).", "vibrations by B3LYP-D4 in C-PCM water, in PySCF, 3 runs (7 to 12 atoms): 32 to 288 s each on 4 vCPUs (AMD EPYC, Intel Xeon).", "vibrations by B3LYP-D4 in C-PCM water, in PySCF, 3 runs (13 to 17 atoms): 127 to 213 s each on 16 vCPUs (AMD EPYC).", "def2-TZVPD single points in PySCF, in four functionals in SMD water, and in ωB97M-V also in C-PCM and a vacuum, 6 runs (7 to 17 atoms): 45 to 304 s each on 4 vCPUs (AMD EPYC, Intel Xeon).", "search by a learned potential (OrbMol-v2) plus a model of solvation, 2 runs (7 to 8 atoms): 22 to 161 s each on 4 vCPUs (AMD EPYC).", "relaxation of the lowest candidates by B3LYP-D4 in C-PCM water, in PySCF (13 atoms): 211 s on 8 vCPUs (AMD EPYC)."]}